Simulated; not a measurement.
{"formula": "Sr6Sn2Ge", "space_group": "P-62m", "property": "Mössbauer parameters", "of": {"nucleus": "119Sn"}, "method": {"name": "r²SCAN", "program": "dft", "known_error": "In our tests its isomer shifts missed 27 measured ones by 0.12 mm/s on average, and its splittings were typically a quarter off, and too large for tin(II)."}, "notes": ["The parameters are for atoms at rest. Velocities are for the γ ray of 23.87 keV. The splitting has the sign of eQVzz, for the excited level's tabulated quadrupole moment Q of −132 mb (Stone, IAEA, INDC(NDS)-0833, 2021).", "The isomer shift is against CaSnO₃ or SnO₂, from the density at the nucleus by a straight line that is fitted to the measured shifts of 27 sites. How well it ranks similar crystals hasn't been tested.", "Spin–orbit coupling is left out, which can move the gradients at and beside Sn. In our tests it moved some heavy elements' by next to nothing, and Bi's in Bi₂Se₃ by over half."], "caution": "The crystal's structure or ground state is in some doubt; see the notes after the results.", "structure": {"cell": {"a": 8.745, "c": 5.015}, "sites": [["Sr", "3f", 0.249, 0, 0], ["Sr", "3g", 0.5862, 0, 0.5], ["Sn", "2c", "1/3", "2/3", 0], ["Ge", "1b", 0, 0, 0.5]], "relaxed_in": "r²SCAN", "starting_structure": "a calculated one from the Alexandria database"}, "values": {"sites": {"Sn": {"isomer_shift_mm_per_s": 1.84, "quadrupole_splitting_mm_per_s": -0.31, "Vzz_1e21_V_per_m2": 3.72, "asymmetry": 0, "Vzz_axis": "along c"}}}, "ground_state": {"method": "r²SCAN", "program": "dft", "energy_above_hull_meV_per_atom": 39, "magnetic_order": "none"}, "notes_on_the_results": {"notes": ["By Löwdin's projections, Sn's valence shell holds 1.33 s and 3.40 p electrons, of which the p orbital along the axis of Vzz holds 1.12 electrons, and the two across it 1.14 each on average. These counts move charge from anions to cations, so they compare only between sites with like neighbours, and to about 0.03 electron. In our tests an imbalance of under 0.2 electron followed the gradient poorly. In a few test crystals an s electron was worth about +3.6 mm/s of shift, and a p electron −0.4.", "The remaining notes are on the crystal's structure and ground state.", "The ground state's bands, in r²SCAN, touch or overlap only slightly, and that functional can close a real gap."]}, "run_times": {"this_property": ["r²SCAN single point with electric field gradients, 2 runs (9 atoms): 17 s (832 k-points) and 23 s (1,600 k-points) on 16 vCPUs (AMD EPYC).", "r²SCAN single point (9 atoms, 360 k-points): 50 s on 4 vCPUs (AMD EPYC).", "Together these used 14 vCPU-minutes."]}}